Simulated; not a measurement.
{"formula": "DyCo(CN)6·4H2O", "space_group": "Cmcm", "property": "effective masses", "method": {"name": "r²SCAN+rVV10 without spin–orbit coupling or phonons, as the bare bands' conductivity masses, averaged over each edge's carriers at 300 K", "program": "Our DFT code and BoltzTraP2 26.3.1"}, "notes": ["A carrier's mass is the harmonic mean over directions.", "The distance to the next band is the least at one k-point, among the states within 0.1 eV of the edge.", "A density-of-states mass gives the effective density of states at 300 K, and can lie under the conductivity mass where a band isn't parabolic.", "Real 4f levels, which are left out, can lie within the gap, and then take the place of a band edge.", "Coordinates of k are in the reciprocal axes of the conventional cell.", "The remaining notes are on the crystal's structure and ground state.", "Dy is calculated as trivalent, with its 4f electrons held in the core, so their moment and levels are left out. Its PAW file is pslibrary's, regenerated with an added f projector that was set by agreement with VASP.", "The gap in r²SCAN+rVV10 is usually too narrow, but the 4f levels that are left out, above all Pr's and Tb's, can really lie inside a wide gap, and make the real one narrower still.", "r²SCAN puts the magnetic metals Cr, Fe and Co too low in energy beside many of their compounds, so this crystal's energy above the hull may be too high."], "caution": "Some of these results are doubtful; see the notes after them.", "values": {"electron_mass_mₑ": 21, "electron_masses_by_direction_mₑ": {"along c": 15, "along b": 22, "along a": 36}, "electron_density_of_states_mass_mₑ": 10, "effective_density_of_conduction_states_at_300_K_per_cm3": 8.3e+20, "conduction_bottom_at": "zone-boundary point k = (0, 1, 0)", "distance_to_the_next_conduction_band_eV": 0.0, "hole_mass_mₑ": 4.1, "hole_masses_by_direction_mₑ": {"along c": 2.9, "along a": 3.0, "along b": 24}, "hole_density_of_states_mass_mₑ": 6.8, "effective_density_of_valence_states_at_300_K_per_cm3": 4.4e+20, "valence_top_at": "zone-boundary point k = (0.5, 0.5, 0)", "distance_to_the_next_valence_band_eV": 0.0}, "structure": {"cell": {"a": 7.26, "b": 12.423, "c": 13.37}, "sites": [["Dy", "4c", 0, 0.3237, 0.25], ["Co", "4a", 0, 0, 0], ["C", "8f", 0, 0.1366, 0.0564], ["C", "16h", 0.1827, 0.0443, 0.5887], ["O", "8f", 0, 0.345, 0.6014], ["O", "8g", 0.2456, 0.7114, 0.25], ["N", "8f", 0, 0.222, 0.0917], ["N", "16h", 0.2009, 0.4263, 0.1414], ["H", "8f", 0, 0.3143, 0.5344], ["H", "8f", 0, 0.4224, 0.5934], ["H", "16h", 0.1716, 0.306, 0.691]], "relaxed_in": "r²SCAN+rVV10", "starting_structure": "a measured one from the Crystallography Open Database"}, "ground_state": {"method": "r²SCAN+rVV10", "program": "our DFT code", "energy_above_hull_meV_per_atom": 204, "magnetic_order_without_4f_moments": "none"}, "notes_on_the_results": {"notes": ["HSE06 puts the conduction bottom at Γ, so the electrons' masses may differ from these.", "A check of the slopes at some points suggests that the interpolation makes the electrons about 11% too heavy."], "on_the_method": {"known_error": "We have no test on bands as narrow as its electrons' and holes', whose masses depend strongly on the functional, and whose real carriers often hop as small polarons."}}, "run_times": {"this_property": ["Our DFT code, r²SCAN+rVV10 single point with band energies, 5 runs (52 atoms, 16 k-points): from 12 s (bands at 26 k-points) to 63 s (bands at 320 k-points) on 16 vCPUs (AMD EPYC), summing to 4.0 min.", "BoltzTraP2, band interpolation and Boltzmann transport (52 atoms, 11 bands, 335 irreducible k-points): 6 s on 4 vCPUs (AMD EPYC).", "Together these used 64 vCPU-minutes."]}}